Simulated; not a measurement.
{"formula": "TiVRuAl", "space_group": "F-43m", "property": "relaxed structure and formation energy", "method": {"name": "r²SCAN", "program": "dft", "known_error": "On magnetic metals in our tests, it missed measured formation enthalpies by 0.08 eV per atom and volumes by 2% on average. Its competing phases and elements may have used any of our builds. Put on one zero, their energies agreed within 0.13 meV per atom in nine of ten, but about one magnetic run in fifty ended in another state."}, "notes": ["A learned potential took the relaxation's first steps, and DFT finished it. No distortion of lower symmetry was looked for, except any that an order of spins or orbitals brings, so the crystal may be unstable against one.", "The hull is built from a list of measured and predicted phases of these elements, in the same method. Most of those were relaxed by a learned potential and then loosely by DFT, which in a few left the potential's cell as it was.", "In our tests the cohesive energies of 22 transition metals missed by 0.4 eV per atom on average, and a compound carries its elements' errors in proportion.", "The states at the Fermi level are averaged over about 0.1 eV.", "Our list of phases has no other structure of this formula, so none was compared.", "r²SCAN can give a metal moments that are too large, or that the real one lacks, and can choose the wrong order."], "values": {"formation_energy_eV_per_atom": -0.56, "energy_above_hull_meV_per_atom": 46, "cohesive_energy_eV_per_atom": 5.37, "band_gap_eV": 0.0, "states_at_fermi_level_per_eV_per_atom": 0.77, "unenhanced_sommerfeld_coefficient_mJ_per_K2_per_mol_of_atoms": 1.8, "density_g_per_cm3": 6.5, "volume_Å3_per_atom": 14.48, "magnetic_order": "ferromagnetic", "kind_of_order_is_decided_in_this_method": true, "net_moment_μB_per_formula_unit": 2.56, "dimensions_of_bonding": 3, "is_polar": false, "nearest_neighbours_Å": {"Ti–Ru": 2.66, "V–Al": 2.66}, "neighbours": {"Ti": "4 Ru at 2.66 Å, 4 V at 2.66 Å and 6 Al at 3.07 Å", "V": "4 Al at 2.66 Å, 4 Ti at 2.66 Å and 6 Ru at 3.07 Å", "Ru": "4 Ti at 2.66 Å, 4 Al at 2.66 Å and 6 V at 3.07 Å", "Al": "4 V at 2.66 Å, 4 Ru at 2.66 Å and 6 Ti at 3.07 Å"}, "lowest_mixture_of_other_formulas": [{"formula": "Ti5Ru6Al", "space_group": "Immm", "share_of_atoms": 0.357, "formation_energy_eV_per_atom": -0.86, "structure_is_from": "Alexandria"}, {"formula": "V3Al", "space_group": "Fm-3m", "share_of_atoms": 0.333, "formation_energy_eV_per_atom": -0.278, "structure_is_from": "our own calculations"}, {"formula": "TiRu2Al2", "space_group": "I4/mmm", "share_of_atoms": 0.179, "formation_energy_eV_per_atom": -0.831, "structure_is_from": "our own calculations"}, {"formula": "TiAl", "space_group": "P4/mmm", "share_of_atoms": 0.131, "formation_energy_eV_per_atom": -0.444, "structure_is_from": "the Materials Project"}], "energy_above_that_mixture_meV_per_atom": 46}, "structure": {"cell": {"a": 6.142}, "sites": [["Ti", "4a", 0, 0, 0], ["V", "4c", 0.25, 0.25, 0.25], ["Ru", "4d", 0.75, 0.75, 0.75], ["Al", "4b", 0.5, 0.5, 0.5]], "relaxed_in": "r²SCAN", "before_relaxation": {"source": "a calculated one from the Alexandria database", "space_group": "F-43m", "cell": {"a": 6.16}, "sites": [["Ti", "4a", 0, 0, 0], ["V", "4c", 0.25, 0.25, 0.25], ["Ru", "4d", 0.75, 0.75, 0.75], ["Al", "4b", 0.5, 0.5, 0.5]]}}, "notes_on_the_results": {"notes": ["The formation energy is relative to ω-Ti (lower in r²SCAN than its usual form), bcc V, hcp Ru and fcc Al."]}, "run_times": {"relaxation_and_ground_state": ["The learned potential PET-OMat, first guess at the structure, which DFT may not use (4 atoms): 7 s on 4 vCPUs (AMD EPYC).", "r²SCAN single point, 8 runs: from 4 s (4 atoms, 8×8×8 k-mesh, light settings) to 33 s (8 atoms, 720 k-points, spin-polarised) on 4 vCPUs (AMD EPYC), summing to 2.0 min.", "r²SCAN single point (16 atoms, 1,024 k-points, spin-polarised): 45 s on 16 vCPUs (AMD EPYC).", "r²SCAN relaxation (4 atoms, 9×9×9 k-mesh, spin-polarised, 4 steps): 10 s on 4 vCPUs (AMD EPYC).", "r²SCAN relaxation, 4 runs (spin-polarised): from 8 s (4 atoms, 15×15×15 k-mesh, 4 steps) to 29 s (16 atoms, 243 k-points, 4 steps) on 16 vCPUs (AMD EPYC), summing to 57 s.", "r²SCAN single point with band energies (4 atoms, 16×16×16 k-mesh, bands at 132 k-points, spin-polarised): 18 s on 4 vCPUs (AMD EPYC).", "Together these used 37 vCPU-minutes."]}}